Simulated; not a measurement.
{"formula": "BaSrMgRh", "space_group": "R3m", "property": "electric field gradients and quadrupole couplings", "method": {"name": "r²SCAN+rVV10", "program": "dft", "known_error": "In our tests on 74 crystals, none a known magnet or with a U, 83 quadrupole couplings lay typically 10% from the measured ones, but small ones can be far off, and in four salts with nearly degenerate d orbitals Fe's Mössbauer splittings were mostly 1.6 to 3 times too large."}, "notes": ["The gradients are for atoms at rest. Vzz is the tensor's principal value of largest size. A coupling is the size of eQVzz/h, for the isotope's tabulated quadrupole moment Q (Stone, IAEA, INDC(NDS)-0833, 2021).", "The gradients are those of the magnetic state, whose order, uneven filling of the orbitals or slight distortion can give a site a gradient or an asymmetry that the structure's symmetry forbids. Where it makes a site's atoms differ, the largest is given. An NQR line leaves out the hyperfine field of that order, which would split it."], "caution": "Some of these results are doubtful; see the notes after them.", "values": {"sites": {"Ba": {"Vzz_1e21_V_per_m2": -2.15, "asymmetry": 0.0, "isotope": "137Ba", "quadrupole_coupling_size_MHz": 12.3, "highest_NQR_line_MHz": 6.14}, "Sr": {"Vzz_1e21_V_per_m2": 0.84, "asymmetry": 0.0, "isotope": "87Sr", "quadrupole_coupling_size_MHz": 6.23, "highest_NQR_line_MHz": 1.04}, "Mg": {"Vzz_1e21_V_per_m2": 2.09, "asymmetry": 0.0, "Vzz_axis": "along c", "isotope": "25Mg", "quadrupole_coupling_size_MHz": 10.0, "highest_NQR_line_MHz": 3.01}, "Rh": {"Vzz_1e21_V_per_m2": 2.39, "asymmetry": 0.0}}}, "structure": {"cell": {"a": 4.525, "c": 24.581}, "sites": [["Ba", "3a", 0, 0, 0], ["Sr", "3a", 0, 0, 0.1726], ["Mg", "3a", 0, 0, 0.7571], ["Rh", "3a", 0, 0, 0.4209]], "relaxed_in": "r²SCAN+rVV10", "starting_structure": "a calculated one from the Alexandria database"}, "ground_state": {"method": "r²SCAN+rVV10", "program": "dft", "energy_above_hull_meV_per_atom": 83, "magnetic_order": "ferromagnetic", "kind_of_order_is_decided_in_this_method": false}, "notes_on_the_results": {"notes": ["At Ba, Sr and Rh, a coarser mesh of k-points may change the gradient by up to a quarter, or by 0.04 × 10²¹ V/m² where it is small.", "The remaining notes are on the crystal's structure and ground state.", "The magnetic order is undecided, since no order with opposed spins was tried. DFT often gives a metal weak moments that the real one lacks, so this one's may not be real."]}, "run_times": {"this_property": ["r²SCAN+rVV10 single point with electric field gradients, 2 runs (4 atoms, spin-polarised): 62 s (2,916 k-points) and 1.8 min (8,000 k-points) on 16 vCPUs (AMD EPYC)."]}}